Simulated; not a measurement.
{"material": "amorphous SiO₂/largely crystalline HfO₂ with an oxide layer of 50% Nb and 50% Tm, at 10.9×10¹⁴ cations/cm²", "family": "thinner and thicker dipole layers between amorphous silica and largely crystalline hafnia", "design": {"dopant": "Nb", "codopant": "Tm", "share": 50, "cations": 12}, "added_cations_1e14_per_cm2": {"Nb": 5.44, "Tm": 5.44}, "method": "Learned potentials made this structure. NEP89 quenched the two films, and PET-MAD relaxed them, and then, with every mass set to 25 u, melted the middle of the stack at 5000 K, held it at 3200 K for 4.5 ps, cooled it to 1400 K in 9 ps and then to 100 K, and relaxed it. r²SCAN in our DFT code at 500 eV (PAW, Γ point, dipole correction) then relaxed it for up to 12 steps, towards 0.12 eV/Å. Atoms tagged 0 stayed where the potentials put them, and those tagged 2 moved as one body. The undoped stacks' and crystalline oxides' values were calculated beforehand in our DFT code, with the same PAW files. A threshold shift is the vacuum step of a blank, which is the same stack with a layer of HfO₂, less this stack's. The learned potential is poor for open 4f shells, so it melted Lu in place of Tm, and only the DFT relaxation tells the two apart. There Tm is trivalent, with its 4f electrons held in the core, so their levels are left out of the gap. The blank's layer has as many cations as this one. What HSE06 adds to the blank is taken from a blank with eight. No cell was tested for whether bonds still join the silica to the hafnia.", "check_against_measurements": "At this dose the method failed its check. With La, Al and Y, mean shifts from the blank were 0.37 V off, where predicting no shift gives 0.29, though the three came out in the measured order. From the stack with no layer, which wasn't the check's zero, they were 0.20 V off. The measured values were interpolated or scaled from other doses, and the other elements and quantities are unchecked at this one. No measured shift was compared for Nb. No measured shift was compared for Tm.", "limits": "There is no silicon channel, gate metal or fixed charge, and the layer was put at the interface by hand. The potentials have no explicit long-range electrostatics. PET-MAD's energies favour large dipoles more than r²SCAN's do, so it probably exaggerates differences between layers. The slab's free faces can set its gap. The melt's height is fixed by an assumed volume for each oxide, which the added thickness mostly repeats.", "note": "This is one small glass. Its step scatters from glass to glass by 0.6 to 1.2 V, depending on the layer, so only the mean of many is a prediction. A state's shares are as our DFT code divides it among the atoms, and another division would give other shares.", "caution": "Some of these results are doubtful; see the notes after them.", "zero_of_the_shifts": "The blank only adds HfO₂ to HfO₂, which should shift nothing, yet its vacuum step lies 0.41 ± 0.05 V from that of the stack with no layer, for an unknown cause. So the zero of these shifts is unsure by about that much, and those from the blank were mostly more negative than the measured ones. This layer's mean shift is negative from the blank and positive from the stack with no layer, so the calculation doesn't show which way it moves a threshold.", "threshold_shift_of_all_cells_V": {"mean": -0.107, "standard_error": 0.078, "cells": 128, "mean_from_the_stack_with_no_layer": 0.303}, "r2SCAN": {"vacuum_step_hafnia_less_silica_eV": -0.513, "slab_gap_eV": 3.028, "highest_filled_state_shares": {"O": 0.95, "Si": 0.0, "Hf": 0.05, "Nb": 0.0, "Tm": 0.0}, "lowest_empty_state_shares": {"O": 0.31, "Si": 0.02, "Hf": 0.0, "Nb": 0.66, "Tm": 0.0}, "threshold_shift_V": -1.425, "largest_force_left_eV_per_angstrom": 0.111, "dopants": {"Nb": {"effective_coordination_number": 4.84, "oxygen_bond_angstrom": 1.933, "share_of_its_oxygens_on_Si": 0.31, "share_of_its_oxygens_on_Hf": 0.31}, "Tm": {"effective_coordination_number": 5.48, "oxygen_bond_angstrom": 2.212, "share_of_its_oxygens_on_Si": 0.28, "share_of_its_oxygens_on_Hf": 0.36}}, "Si_O_Si_bridges": 42, "oxygens_on_one_Si": 12, "O_O_bonds": 0}, "structure_from_the_learned_potentials": {"cell_angstrom": [10.5, 10.5, 31.0], "elements": "O O Si O O O O Si O O O Si O O O Si O Si Si O O O O O O O Si O Si Si O O O Si O O Si O Si O Si O O O O Si O O Si O Si O O O O Si O O Si O O Si Si O O Si Si O Si Si O O O Hf O Hf O Hf Hf Hf Hf Hf O O O O O Hf O O O O O O O Hf O Hf O Hf O Hf O O Hf O Hf O Hf O O O Hf O O O O Hf O O O O O Hf O Hf Hf O O O Hf O Hf O O O O Hf O Hf O O O O Nb O O O Nb O Tm O O Nb O O O O O O Tm O Tm O Tm O O Nb O Tm O Nb O O O Tm Nb O O O", "tags": "011101100111100111110100110110010101000001100110000011000111101100001101111222121222221211121211222122211122121111222122121211211211111122222121111111111111111111111111111111111111", "positions_angstrom": [[8.967, 6.445, 8.267], [1.751, 6.566, 14.261], [1.946, 2.331, 11.477], [4.868, 6.853, 9.832], [9.405, 0.626, 8.153], [7.616, 5.486, 12.476], [9.124, 4.838, 10.341], [9.169, 3.607, 6.398], [5.308, 5.463, 5.439], [0.565, 2.297, 12.362], [5.696, 9.238, 10.303], [6.196, 6.084, 13.122], [3.69, 8.699, 11.77], [7.286, 8.563, 8.031], [1.901, 3.538, 7.68], [1.718, 5.048, 14.92], [9.859, 0.279, 13.555], [2.048, 4.3, 9.072], [8.868, 9.673, 14.275], [2.601, 9.483, 9.636], [4.008, 9.13, 7.52], [3.632, 4.694, 9.241], [6.119, 5.39, 7.872], [0.86, 5.498, 8.94], [9.917, 6.424, 12.186], [0.228, 9.141, 18.21], [3.455, 10.267, 8.515], [9.683, 0.686, 10.846], [2.49, 9.673, 11.223], [6.698, 5.622, 6.32], [3.082, 10.198, 5.358], [1.202, 8.997, 11.95], [2.336, 0.606, 7.691], [8.905, 0.095, 9.559], [7.866, 4.524, 5.973], [3.047, 4.169, 14.342], [9.377, 0.523, 6.526], [7.292, 7.122, 5.964], [1.704, 3.716, 6.077], [3.676, 7.601, 5.224], [1.979, 0.696, 6.097], [2.471, 0.778, 11.456], [0.186, 4.568, 14.654], [3.804, 6.419, 7.404], [4.608, 0.813, 9.038], [4.129, 3.678, 13.211], [7.341, 0.54, 9.603], [8.884, 2.026, 6.074], [8.414, 7.812, 8.941], [9.402, 3.874, 7.983], [4.685, 5.792, 8.595], [0.396, 0.261, 5.949], [1.594, 3.142, 10.126], [3.193, 3.187, 12.019], [2.661, 4.949, 5.514], [9.754, 5.168, 8.888], [0.123, 4.007, 5.716], [7.145, 3.699, 18.501], [9.749, 1.343, 12.328], [2.132, 6.266, 11.45], [7.91, 7.17, 10.402], [7.172, 8.71, 6.397], [8.599, 6.016, 11.3], [5.744, 1.057, 11.579], [8.358, 9.813, 6.028], [4.127, 9.036, 5.903], [3.829, 6.07, 5.821], [2.122, 2.226, 5.521], [4.973, 7.981, 11.005], [5.82, 0.34, 10.123], [5.762, 9.239, 5.731], [9.335, 9.012, 9.496], [0.222, 4.557, 22.101], [7.295, 3.289, 20.556], [3.723, 7.121, 21.894], [3.78, 9.477, 24.241], [0.278, 5.596, 25.721], [2.027, 1.641, 25.344], [3.681, 8.613, 20.322], [7.275, 4.233, 24.251], [5.472, 6.1, 21.706], [2.028, 6.893, 25.349], [9.018, 5.643, 23.769], [7.28, 8.041, 25.776], [9.016, 0.393, 23.758], [0.278, 8.039, 25.772], [3.849, 9.793, 21.975], [0.277, 4.23, 24.246], [7.325, 9.749, 22.035], [3.935, 3.804, 18.362], [0.314, 1.838, 21.845], [5.53, 8.363, 23.96], [5.858, 10.146, 19.948], [2.026, 5.642, 23.766], [5.64, 9.356, 16.379], [0.272, 8.541, 20.384], [7.275, 2.788, 25.774], [7.277, 9.479, 24.241], [9.024, 3.117, 23.957], [9.029, 6.031, 21.704], [9.027, 8.363, 23.957], [0.276, 9.478, 24.242], [7.272, 0.346, 25.715], [0.285, 7.096, 21.883], [7.301, 8.561, 20.316], [0.189, 9.763, 22.079], [9.023, 1.642, 25.343], [5.526, 3.116, 23.96], [1.99, 0.767, 21.678], [5.529, 5.645, 23.767], [7.212, 4.564, 22.13], [7.412, 9.006, 18.192], [0.259, 3.387, 20.337], [1.888, 9.933, 20.189], [3.779, 0.343, 25.714], [2.029, 3.114, 23.954], [0.278, 2.786, 25.766], [9.033, 0.726, 21.647], [5.525, 0.394, 23.756], [3.778, 8.038, 25.771], [1.973, 4.62, 16.443], [2.028, 8.363, 23.957], [8.957, 4.722, 20.22], [5.529, 6.892, 25.354], [9.054, 9.997, 19.979], [3.716, 3.366, 20.393], [5.525, 1.639, 25.344], [6.983, 6.235, 18.36], [3.812, 4.557, 22.12], [0.269, 0.346, 25.714], [5.539, 0.76, 21.631], [5.528, 2.283, 20.233], [2.02, 5.98, 21.669], [2.016, 4.575, 20.274], [7.366, 10.148, 13.629], [1.995, 2.02, 19.837], [7.274, 5.596, 25.731], [9.026, 6.894, 25.353], [3.774, 2.786, 25.773], [3.778, 4.23, 24.248], [2.025, 0.391, 23.761], [3.7, 1.829, 21.832], [3.777, 5.596, 25.723], [7.274, 7.09, 21.82], [5.61, 10.378, 17.855], [2.027, 7.434, 20.06], [5.446, 7.623, 20.141], [7.48, 1.009, 17.808], [1.154, 7.164, 12.516], [8.986, 2.212, 20.212], [1.84, 0.426, 18.226], [5.378, 4.862, 20.128], [7.158, 1.864, 15.042], [9.16, 10.112, 17.802], [5.767, 7.367, 12.265], [3.809, 9.825, 18.449], [9.077, 7.402, 20.024], [8.667, 3.603, 16.407], [5.013, 2.457, 13.8], [9.287, 8.17, 13.963], [8.854, 5.229, 18.085], [2.084, 1.762, 16.601], [0.331, 3.056, 16.566], [7.277, 1.788, 22.001], [6.728, 7.492, 16.619], [5.75, 4.013, 16.42], [8.783, 6.625, 16.464], [6.694, 1.392, 13.293], [4.793, 6.463, 17.129], [8.988, 6.118, 14.516], [10.201, 1.142, 17.672], [7.109, 2.624, 16.823], [5.085, 4.935, 12.894], [0.066, 3.93, 18.395], [6.717, 6.437, 14.598], [3.666, 3.089, 16.382], [5.443, 5.092, 18.092], [8.282, 2.099, 12.539], [5.14, 1.536, 17.084], [8.854, 9.858, 15.901]]}, "structure_after_r2SCAN": {"cell_angstrom": [10.5, 10.5, 31.0], "elements": "O O Si O O O O Si O O O Si O O O Si O Si Si O O O O O O O Si O Si Si O O O Si O O Si O Si O Si O O O O Si O O Si O Si O O O O Si O O Si O O Si Si O O Si Si O Si Si O O O Hf O Hf O Hf Hf Hf Hf Hf O O O O O Hf O O O O O O O Hf O Hf O Hf O Hf O O Hf O Hf O Hf O O O Hf O O O O Hf O O O O O Hf O Hf Hf O O O Hf O Hf O O O O Hf O Hf O O O O Nb O O O Nb O Tm O O Nb O O O O O O Tm O Tm O Tm O O Nb O Tm O Nb O O O Tm Nb O O O", "tags": "011101100111100111110100110110010101000001100110000011000111101100001101111222121222221211121211222122211122121111222122121211211211111122222121111111111111111111111111111111111111", "positions_angstrom": [[8.967, 6.445, 8.267], [1.679, 6.706, 14.23], [1.882, 2.345, 11.474], [4.842, 6.874, 9.817], [9.405, 0.626, 8.153], [7.502, 5.503, 12.449], [9.107, 4.867, 10.347], [9.169, 3.607, 6.398], [5.308, 5.463, 5.439], [0.498, 2.304, 12.347], [5.662, 9.267, 10.308], [6.104, 6.133, 13.118], [3.638, 8.725, 11.752], [7.286, 8.563, 8.031], [1.901, 3.538, 7.68], [1.602, 5.207, 14.893], [9.751, 0.344, 13.59], [2.04, 4.3, 9.076], [8.714, 9.792, 14.325], [2.582, 9.497, 9.623], [4.008, 9.13, 7.52], [3.63, 4.69, 9.234], [6.119, 5.39, 7.872], [0.86, 5.498, 8.94], [9.8, 6.497, 12.218], [-0.039, 9.518, 18.298], [3.455, 10.267, 8.515], [9.632, 0.68, 10.864], [2.441, 9.701, 11.208], [6.698, 5.622, 6.32], [3.082, 10.198, 5.358], [1.128, 9.039, 11.889], [2.336, 0.606, 7.691], [8.886, 0.093, 9.56], [7.866, 4.524, 5.973], [2.909, 4.266, 14.35], [9.377, 0.523, 6.526], [7.292, 7.122, 5.964], [1.704, 3.716, 6.077], [3.676, 7.601, 5.224], [1.979, 0.696, 6.097], [2.445, 0.807, 11.45], [0.076, 4.712, 14.617], [3.804, 6.419, 7.404], [4.608, 0.813, 9.038], [4.004, 3.758, 13.232], [7.324, 0.531, 9.586], [8.884, 2.026, 6.074], [8.414, 7.812, 8.941], [9.402, 3.874, 7.983], [4.685, 5.792, 8.595], [0.396, 0.261, 5.949], [1.556, 3.138, 10.105], [3.077, 3.254, 12.04], [2.661, 4.949, 5.514], [9.754, 5.168, 8.888], [0.123, 4.007, 5.716], [6.899, 4.035, 18.485], [9.664, 1.373, 12.334], [2.033, 6.286, 11.443], [7.866, 7.18, 10.382], [7.172, 8.71, 6.397], [8.53, 6.03, 11.307], [5.721, 1.13, 11.563], [8.358, 9.813, 6.028], [4.127, 9.036, 5.903], [3.829, 6.07, 5.821], [2.122, 2.226, 5.521], [4.925, 8.014, 10.988], [5.809, 0.369, 10.137], [5.762, 9.239, 5.731], [9.338, 9.011, 9.486], [-0.075, 5.027, 22.129], [7.002, 3.726, 20.588], [3.419, 7.583, 21.933], [3.471, 9.99, 24.277], [-0.031, 6.108, 25.757], [1.718, 2.153, 25.38], [3.371, 9.032, 20.392], [6.966, 4.746, 24.287], [5.172, 6.544, 21.721], [1.719, 7.405, 25.385], [8.709, 6.156, 23.805], [6.971, 8.554, 25.812], [8.706, 0.905, 23.794], [-0.032, 8.551, 25.808], [3.565, 10.267, 22.01], [-0.032, 4.742, 24.282], [7.024, 10.229, 22.072], [3.712, 4.157, 18.375], [0.022, 2.301, 21.879], [5.221, 8.875, 23.996], [5.591, 10.589, 19.969], [1.718, 6.155, 23.802], [5.35, 9.636, 16.4], [-0.031, 8.969, 20.458], [6.966, 3.301, 25.81], [6.968, 9.992, 24.277], [8.715, 3.629, 23.993], [8.721, 6.477, 21.733], [8.718, 8.875, 23.993], [-0.033, 9.991, 24.278], [6.963, 0.859, 25.751], [-0.018, 7.552, 21.942], [6.994, 9.003, 20.379], [-0.129, 10.24, 22.113], [8.714, 2.155, 25.379], [5.217, 3.629, 23.996], [1.702, 1.225, 21.709], [5.22, 6.158, 23.803], [6.908, 5.04, 22.145], [7.11, 9.355, 18.218], [-0.03, 3.809, 20.383], [1.61, 10.337, 20.261], [3.47, 0.856, 25.75], [1.72, 3.626, 23.99], [-0.031, 3.299, 25.802], [8.731, 1.179, 21.677], [5.216, 0.906, 23.792], [3.469, 8.55, 25.807], [1.81, 4.868, 16.438], [1.719, 8.876, 23.993], [8.681, 5.145, 20.247], [5.22, 7.405, 25.39], [8.75, 10.426, 19.994], [3.426, 3.804, 20.418], [5.216, 2.152, 25.38], [6.73, 6.593, 18.341], [3.526, 5.034, 22.131], [-0.04, 0.858, 25.75], [5.246, 1.218, 21.66], [5.235, 2.723, 20.271], [1.716, 6.42, 21.699], [1.721, 4.999, 20.303], [7.219, 10.284, 13.693], [1.704, 2.42, 19.862], [6.965, 6.109, 25.767], [8.717, 7.406, 25.389], [3.465, 3.298, 25.809], [3.469, 4.742, 24.284], [1.716, 0.903, 23.797], [3.398, 2.304, 21.869], [3.468, 6.108, 25.759], [6.963, 7.558, 21.869], [5.353, 10.677, 17.869], [1.716, 7.848, 20.103], [5.147, 8.053, 20.162], [7.248, 1.337, 17.807], [1.055, 7.221, 12.48], [8.691, 2.635, 20.235], [1.54, 0.748, 18.268], [5.107, 5.295, 20.12], [7.091, 2.116, 15.025], [8.871, 10.44, 17.845], [5.716, 7.418, 12.25], [3.539, 10.186, 18.482], [8.767, 7.844, 20.089], [8.43, 4.0, 16.367], [4.896, 2.537, 13.789], [9.085, 8.287, 13.977], [8.606, 5.559, 18.098], [1.846, 2.047, 16.638], [0.103, 3.352, 16.582], [6.982, 2.264, 22.034], [6.529, 7.804, 16.574], [5.537, 4.278, 16.387], [8.586, 6.931, 16.47], [6.609, 1.525, 13.31], [4.598, 6.723, 17.014], [8.833, 6.235, 14.584], [9.914, 1.458, 17.612], [6.901, 2.939, 16.789], [4.957, 5.016, 12.901], [-0.192, 4.252, 18.406], [6.596, 6.528, 14.589], [3.463, 3.33, 16.43], [5.226, 5.413, 18.072], [8.224, 2.164, 12.524], [4.964, 1.84, 17.063], [8.633, 10.008, 15.943]]}, "notes_on_the_results": {"known_limit": "Where our DFT code holds a lanthanide's 4f shell in the core, it uses pslibrary's PAW files with an added f projector. That projector was set by agreement with VASP, so a repeat in VASP isn't wholly independent. "}, "run_times": ["melt and quench of 2 cells with the learned potential PET-MAD, 64 runs (180 atoms): 2,581 to 5,042 s each on 4 vCPUs (AMD EPYC, Intel Xeon).", "r²SCAN relaxation in our DFT code, 128 runs (180 atoms): 157 to 736 s each on 16 vCPUs (AMD EPYC, Intel Xeon).", "HSE06 single point in our DFT code, 4 runs (180 atoms): 952 to 1,019 s each on 16 vCPUs (AMD EPYC)."]}